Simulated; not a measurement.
{"formula": "Sc2HfAu3", "space_group": "Cmmm", "property": "Bader charges", "method": {"name": "r²SCAN, with Bader's analysis of the density", "program": "our DFT code", "known_error": "In our tests on over 100 crystals, our DFT code's and VASP's mean charges of an element differed by 0.01 e in the median, and by about 0.3 e at most, in perchlorates, where our DFT code's match a calculation with all the electrons."}, "notes": ["Sites are numbered by element in the order of the structure's list, and are given only where an element's atoms differ by 0.05 e or more.", "A Bader charge is not an oxidation state: in a salt it's usually smaller, and in an alloy it also counts how the atoms share the space.", "Our own script averages the atoms' charges, and gives any maximum of the density on a bond between two like atoms of a non-metal or metalloid to those atoms.", "Electrons between the atoms, as in an electride, count as an atom's unless the density has a maximum there.", "The values leave out spin–orbit coupling."], "values": {"mean_charges_e": {"Sc": 1.65, "Hf": 1.74, "Au": -1.68}, "charges_of_unlike_sites_e": {"Au1": -1.63, "Au2": -1.7}, "mean_basin_volumes_Å3": {"Sc": 11.1, "Hf": 14.1, "Au": 26.8}}, "structure": {"cell": {"a": 4.801, "b": 14.408, "c": 3.37}, "sites": [["Sc", "4i", 0, 0.3312, 0], ["Hf", "2a", 0, 0, 0], ["Au", "2c", 0.5, 0, 0.5], ["Au", "4j", 0, 0.1629, 0.5]], "relaxed_in": "r²SCAN", "starting_structure": "a calculated one from the Alexandria database"}, "ground_state": {"method": "r²SCAN", "program": "our DFT code", "energy_above_hull_meV_per_atom": 60, "magnetic_order": "none"}, "run_times": {"this_property": ["Our DFT code, r²SCAN single point with Bader charges (6 atoms, 720 k-points): 30 s on 4 vCPUs (AMD EPYC)."]}}